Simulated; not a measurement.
{"formula": "LaMnFeP2", "space_group": "I-4m2", "property": "magnetic ground state among collinear orders", "method": {"name": "r²SCAN", "program": "dft", "known_error": "On metals of V to Ni other than oxides and halides in our tests, it told rightly whether a magnet has a net moment or is an antiferromagnet in 82 of 96, made strong magnets' net moments 14% too large on average, and gave moments to 13 of 22 that have no magnetic order. Its competing phases and elements may have used any of our builds. Put on one zero, their energies agreed within 0.13 meV per atom in nine of ten, but about one magnetic run in fifty ended in another state."}, "notes": ["The moments are spins alone, and a site's is that within a sphere whose radius is about 0.4 of its atom's shortest bond.", "r²SCAN puts the magnetic metals Cr, Fe and Co too low in energy beside many of their compounds, so one that has been made can seem unstable, most of all where that element is among its competing phases.", "Plain r²SCAN's moments in the antiferromagnetic metals that we tested were about right where the measured ones are large, but 1 to 2 μB too high where those are about 2 μB or less. Plain r²SCAN also gives moments, small or large, to many metals that have no magnetic order."], "caution": "Some of these results are doubtful; see the notes after them.", "values": {"magnetic_order": "antiferromagnetic", "kind_of_order_is_decided_in_this_method": true, "net_moment_μB_per_formula_unit": 0.0, "site_moments_μB": {"Mn": [3.09, -3.09], "Fe": [2.41, -2.41]}, "list_of_orders": [{"order": "the ground state's order (spins opposed in half of the Fe–Mn pairs at 2.73 Å, all of the Mn–Mn pairs at 3.86 Å, all of the Fe–Fe pairs at 3.86 Å and all of the Fe–Mn pairs at 5.86 Å)", "energy_meV_per_magnetic_atom": -64}, {"order": "spins opposed in half of the Fe–Mn pairs at 2.73 Å, all of the Mn–Mn pairs at 3.86 Å, all of the Fe–Fe pairs at 3.86 Å and half of the Fe–Mn pairs at 5.86 Å", "energy_meV_per_magnetic_atom": -52}, {"order": "spins opposed in half of the Fe–Mn pairs at 2.73 Å, all of the Mn–Mn pairs at 3.86 Å, all of the Fe–Fe pairs at 3.86 Å and none of the Fe–Mn pairs at 5.86 Å", "energy_meV_per_magnetic_atom": -41}, {"order": "spins opposed in all of the Fe–Mn pairs at 2.73 Å, none of the Mn–Mn pairs at 3.86 Å, none of the Fe–Fe pairs at 3.86 Å and none of the Fe–Mn pairs at 5.86 Å", "energy_meV_per_magnetic_atom": -29}, {"order": "Fe opposed to Mn (spins opposed in all of the Fe–Mn pairs at 2.73 Å, none of the Mn–Mn pairs at 3.86 Å, none of the Fe–Fe pairs at 3.86 Å and all of the Fe–Mn pairs at 5.86 Å)", "energy_meV_per_magnetic_atom": 0}]}, "structure": {"cell": {"a": 3.862, "c": 11.701}, "sites": [["La", "2a", 0, 0, 0], ["Mn", "2c", 0, 0.5, 0.25], ["Fe", "2d", 0, 0.5, 0.75], ["P", "4e", 0, 0, 0.3616]], "relaxed_in": "r²SCAN", "starting_structure": "a calculated one from the Open Quantum Materials Database"}, "ground_state": {"method": "r²SCAN", "program": "dft", "energy_above_hull_meV_per_atom": 88}, "notes_on_the_results": {"notes": ["By their coarse meshes of k-points, the list's energies can be several meV off.", "Spins are opposed in half of the Fe–Mn pairs at 2.73 Å and in all of the Fe–Fe pairs at 3.86 Å.", "This is the lowest state found from 20 collinear starts. The list's distances and energies, per Mn or Fe atom, are from rougher runs with fewer k-points, on the structure relaxed from parallel spins. With the two compared states relaxed and with the full k-points, this state lies 69 meV per Mn or Fe atom below the state that parallel spins led to. Some spins of a parallel start turned over by themselves, so there is no relaxed parallel state to compare with. The list leaves out further states, from −9.3 up.", "In its magnetic order, a distortion strains the crystal by up to 0.8%, which is averaged out in the structure that is given."]}}